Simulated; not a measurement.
{"formula": "V2FeB2", "space_group": "Immm", "property": "magnetocrystalline anisotropy and orbital moments", "method": {"name": "r²SCAN with spin–orbit coupling, in the projected form, by second variation, summed by tetrahedra", "program": "dft", "known_error": "On 20 ferromagnetic metals in our tests, given their measured structures and orders, it had the measured easy direction for 16 and the anisotropy constant within a factor of two for 10, but another order can reverse its sign. r²SCAN has no unique form for spins that can tilt. On 60 random magnets with small cells, in the DFT code but with smearing, older PAW data and coarser k-meshes, the spin–orbit part in its multicollinear form, which we trust less, differed from the projected form's by a median of 21%, and had the other sign for 6. In the projected form, second variation came within 10% of self-consistent runs for 56 of the 58 of those that had both."}, "notes": ["The anisotropy field is 2K/M, the magnetic hardness is √(K/μ₀M²), and the bound on the energy product is for a coercivity as large as that field.", "The anisotropy is for 0 K, and includes the dipolar energy. We haven't tested the orbital moments against measurements.", "The remaining notes are on the crystal's structure and ground state.", "r²SCAN puts the magnetic metals Cr, Fe and Co too low in energy beside many of their compounds, so one that has been made can seem unstable, most of all where that element is among its competing phases.", "r²SCAN can give a metal moments that are too large, or that the real one lacks, and can choose the wrong order."], "structure": {"cell": {"a": 3.047, "b": 4.547, "c": 6.788}, "sites": [["V", "4i", 0, 0, 0.2909], ["Fe", "2b", 0, 0.5, 0.5], ["B", "4g", 0, 0.3099, 0]], "relaxed_in": "r²SCAN", "starting_structure": "a guess, made by putting other elements into a known structure and scaling its cell"}, "values": {"anisotropy_constant_MJ_per_m3": 0.09, "anisotropy_energy_meV_per_magnetic_atom": 0.026, "easy_axis": "a", "hard_axis": "c", "direction_is_clear_of_the_k_point_error": true, "anisotropy_field_T": 0.46, "magnetic_hardness_parameter": 0.69, "bound_on_the_energy_product_kJ_per_m3": 48, "spin_magnetisation_T": 0.49, "orbital_moments_μB": {"spins along a": {"V": 0.012, "Fe": 0.039}, "spins along b": {"V": 0.009, "Fe": 0.037}}}, "ground_state": {"method": "r²SCAN", "program": "dft", "energy_above_hull_meV_per_atom": 126, "magnetic_order": "ferromagnetic"}, "notes_on_the_results": {"notes": ["Spin–orbit coupling is added to the collinear state by second variation. In r²SCAN the spin moments within atomic spheres are V 0.08, Fe 1.78 μB.", "The easiest direction is a. Spins along b cost 0.0265 meV per magnetic atom more, and along c, the hardest, 0.1410. The barrier between the first two is K = 0.090 MJ/m³, to within about 0.011 from the k-points and how they are summed.", "In meV per magnetic atom, the energy along b less that along a is made of +0.0169 from spin–orbit coupling in second variation with smearing, −0.0001 from removing the smearing and +0.0097 from the dipolar fields between the atoms (without a sample's shape). Half the change in each element's spin–orbit energy is V −0.0018, Fe +0.0167, B +0.0003. That splits what two elements cause together equally between them, and would add up to the first part if second order were exact.", "Orbital moments are means over a site's atoms, projected on orthogonalised (Löwdin) atomic orbitals, in second variation, and positive where parallel to the atom's spin.", "The dipolar part is summed over the spin density of the run without spin–orbit coupling. It leaves out each atom's field on itself, taking an atom to be all the points that lie nearest to it. With touching spheres as the atoms, it would be +0.0099 meV per magnetic atom, in place of +0.0097.", "In its projected form, r²SCAN sees the spin density only along the direction that is being tested, so a tilt of the spins away from that direction has no exchange field.", "The finest k-mesh has 8,640 points. The directions' energies are summed on it by tetrahedra, which have no smearing but converge more slowly with the k-mesh. The density, the spin and orbital moments and the elements' shares have a Gaussian smearing of 0.1 eV. The PAW data and the cutoff, of 561 eV, are the defaults of the DFT code.", "The remaining notes are on the crystal's structure and ground state.", "Another structure of this formula, one from Alexandria in space group P4/mbm, lies 75 meV per atom below the crystal."]}, "run_times": {"this_property": ["r²SCAN single point (5 atoms, 1,080 k-points, spin-polarised): 18 s on 4 vCPUs (Intel Xeon).", "NumPy and SciPy, dipolar sum over the spin density: 3 s on 4 vCPUs (Intel Xeon).", "r²SCAN single point with force-theorem magnetic anisotropy, continued from the converged state (5 atoms, 1,080 k-points, 8,640-point k-mesh for the non-self-consistent bands, spin-polarised): 1.9 min on 4 vCPUs (Intel Xeon).", "Together these used 8.9 vCPU-minutes."]}}